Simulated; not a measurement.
{"formula": "BeSe", "space_group": "F-43m", "property": "point defect", "of": {"defect": "interstitial Se"}, "method": {"name": "r²SCAN supercell at one k-point, searched from several starting structures in PBEsol, corrected for its size, and set against HSE06's band edges", "program": "VASP 6.6.1, with our DFT code for the band edges and the permittivity, and pydefect 0.10.1 for the correction", "known_error": "This sort of defect wasn't checked systematically, but donors' levels deeper than 0.1 eV were 0.4 eV from measured ones on average, and anion vacancies' 0.6 eV; formation energies were 0.5 eV off for Schottky and Frenkel pairs, nearly all in halides, and a like calculation of neutral oxygen vacancies was 0.8 eV off."}, "notes": ["The remaining notes are on the crystal's structure and ground state.", "The gap in r²SCAN is typically 20 to 30% too narrow, by our tests."], "caution": "Some of these results are doubtful; see the notes after them.", "structure": {"cell": {"a": 5.162}, "sites": [["Be", "4a", 0, 0, 0], ["Se", "4c", 0.25, 0.25, 0.25]], "relaxed_in": "r²SCAN", "starting_structure": "a calculated one from the Materials Project"}, "values": {"host_band_gap_eV": 3.49, "stable_charges": [2, 1, 0], "transition_levels": [{"charges": "+2/+1", "above_valence_band_eV": 0.3, "below_conduction_band_eV": 3.19}, {"charges": "+1/0", "above_valence_band_eV": 0.58, "below_conduction_band_eV": 2.92}], "formation_energy_with_fermi_level_at_valence_band_top_eV": {"+2": 3.2, "+1": 3.5, "0": 4.08, "-2": 11.6}, "formation_energy_with_fermi_level_in_mid_gap_eV": 4.08, "growth_for_these_energies": {"favours_the_defect": "most", "chemical_potentials_from_elements_at_0_K_eV": {"Se": 0.0}, "in_equilibrium_with": ["elemental Se"]}, "opposite_growth": {"chemical_potentials_from_elements_at_0_K_eV": {"Se": -1.88}, "in_equilibrium_with": ["elemental Be"], "adds_to_formation_energy_eV": 1.88}, "unpaired_electrons": {"+2": 0, "+1": 1, "0": 0}, "capture_of_a_carrier": {"charge_before": 1, "captures": "electron", "zero_phonon_line_eV": 2.92, "relaxation_energy_eV": 0.27, "mean_phonon_energy_meV": 55, "huang_rhys_factor": 4.9, "classical_barrier_to_nonradiative_capture_eV": 6.39, "emission_peak_if_radiative_eV": 2.64, "emission_width_at_300_K_eV": 0.33}}, "ground_state": {"method": "r²SCAN", "program": "our DFT code", "energy_above_hull_meV_per_atom": 0, "magnetic_order": "none"}, "notes_on_the_results": {"notes": ["Charges from +2 to −2 were calculated, in a supercell of 54 atoms whose images lie 11.0 Å apart. There, at one mean-value k-point, away from Γ, VASP relaxed 19 defect structures with PBEsol, and then, with r²SCAN, the best at each charge that the defect held. A relaxation stops, often at its first step in the second functional, once it is predicted to gain under 4 meV more in the first or 8 meV in the second, and that gain is counted. One that runs out of steps may have up to 50 meV left. The size correction (after Kumagai and Oba) uses a static permittivity of 7.5.", "Aligned by the mean electrostatic potential, HSE06's valence-band top lies 0.33 eV below r²SCAN's, and its conduction-band bottom 0.04 eV above r²SCAN's, whose gap is 3.12 eV with the supercell's settings. Unless it is said below, a deep level stays put while those edges move, so its depth changes by that edge's shift.", "No negative state was found to be stable in the gap (though the crossing (0/−2) lies only 0.27 eV inside the conduction band).", "At a charge of 0, it has 3 Be at 2.04 to 2.41 Å and 1 Se at 2.34 Å, and one Se atom has moved 1.2 Å away from it. At a charge of +1, with one unpaired electron and 63% of the atoms' spin on two Se, it has 2 Be at 2.08 to 2.53 Å and 1 Se at 2.29 Å, and one Se atom has moved 1.2 Å away from it. At a charge of +2, it has 1 Be at 2.05 Å and 2 Se at 2.38 Å, and one Be atom has moved 1.2 Å away from it.", "At a charge of −2 it or the atoms near it can rearrange, but the best such structure that was found misses being stable by 0.54 eV where it comes nearest: it has 4 Be at 2.13 Å.", "At a charge of +1 the defect can capture an electron from the conduction-band bottom, which frees 2.92 eV. The atoms then move, by 1.1 amu^½ Å in mass-weighted distance, and give 0.27 eV to phonons, so the emission peaks at 2.64 eV. Of that relaxation, 0.10 eV is the correction for the cell's size, mostly for the ions' polarisation beyond it. The motion and its forces are only those within the cell. By the forces that set off that motion, the phonons' mean energy is 55 meV, and so the Huang–Rhys factor is 4.9. That makes the band 0.29 eV wide at half its height in the cold, and 0.33 eV at 300 K. The two states' parabolas cross 6.4 eV up, which is the classical barrier to capture without light. Any error in HSE06's gap passes into these energies. Stiff modes rule the phonons' mean energy, so the Huang–Rhys factor is a lower bound. In our tests in GaN, this method's emission peaks were 0.15 to 0.9 eV too low.", "With the Fermi level at the valence-band top, the formation energy is 8.83 eV at a charge of −1. By these runs that charge is never stable, and in a larger cell the defect may not keep it.", "The level (+2/+1) lies inside r²SCAN's own valence band, and would leave the gap if it moved with that edge to HSE06's. Each charge's spin was chosen in PBEsol, at a k-point that splits degenerate levels, so a higher one may be the true one. Only the nearest neighbours are listed, so longer bonds may be left out. HSE06 often makes so wide a gap too narrow, by a few tenths of an eV or, in the widest, by over 2 eV, so levels may lie further from one edge or both than is given, and one just inside the true gap may be missed. The edges' error also passes into the formation energies of charged states, and of those with a shallow or localised carrier."]}, "run_times": {"this_property": ["Our DFT code, r²SCAN single point (2 atoms, 7×7×7 k-mesh): 6 s on 4 vCPUs (Intel Xeon).", "Our DFT code, HSE06 single point with band energies (2 atoms, 5×5×5 k-mesh, bands at 2 k-points): 7 s on 16 vCPUs (Intel Xeon).", "Our DFT code, r²SCAN single point with band energies (2 atoms, 8×8×8 k-mesh, bands at 4 k-points): 5 s on 4 vCPUs (Intel Xeon).", "Our DFT code, r²SCAN DFPT Γ-point phonons, permittivity and Born charges with their ground state (2 atoms, 7×7×7 k-mesh, 7×7×7 k-mesh for the density and further k-points of its own for the field's response): 4 s on 4 vCPUs (AMD EPYC).", "pydefect, finite-size charge corrections, 18 runs: 1 to 3 s each on 4 vCPUs (AMD EPYC), summing to 36 s.", "Its runs, timed or not, include those on the perfect crystal, and any on an element, but not those behind its hull of competing phases."]}}